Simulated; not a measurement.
{"formula": "La4Ir2F", "space_group": "Fd-3m", "property": "orbital make-up of the electronic states", "method": {"name": "r²SCAN, with Löwdin's projections of the states", "program": "our DFT code", "known_error": "In our tests on 61 crystals, our DFT code and VASP agreed within 0.05 eV on a centre and 1 point on a share nine times in ten, but another choice of orbitals often changes a share by 10 to 60% of itself, and typically moves a centre by 0.1 eV, or by 0.3 for an early metal's d and 0.7 for a metal's p."}, "notes": ["Our DFT code projects the states on free atoms' orbitals, made orthogonal by Löwdin's method, and our own script averages over energy, so counts and shares are approximate.", "A shell's centre is the mean energy of the middle 80% of its filled states, over all its element's atoms, and its marks are the means around their 10% and 90% points. Its count includes its share of the bonds, so a formally empty shell has one too.", "What a shell has below the lowest energy that is counted, as in the 2s bands of N, O and F, is left out, so its count can be short.", "Energies are from the Fermi level, and states are counted down to −12 eV. A shell may have gaps between its marks, so its centre is a mean and needn't be a level. Weight in a distant band can pull a mark far out, and the centre too.", "Densities of states are of both spins, and are converged to about 5%, except beside narrow peaks and in dips. Those at the Fermi level are averaged over about 0.1 eV, so beside a steep edge they take in its tail.", "The rest of the states lies in shells that aren't named, such as most elements' outer s, or in no orbital, as between the atoms. Most metals' empty p shells aren't projected on, so their neighbours' counts and shares take in part of that weight.", "The d shell of La is wide enough to take in part of the neighbours' states, so its weight in the filled states and at the Fermi level can be too high.", "The f shell of La is empty in the free atom, so its count is mixed in from other states, and its weight in the filled states and at the Fermi level depends much on the projection.", "These states are calculated without spin–orbit coupling, which would split Ir 5d."], "caution": "The crystal's structure or ground state is in some doubt; see the notes after the results.", "structure": {"origin_choice": 2, "cell": {"a": 11.743}, "sites": [["La", "32e", 0.2452, 0.2452, 0.2452], ["Ir", "16c", 0, 0, 0], ["F", "8b", 0.375, 0.375, 0.375]], "relaxed_in": "r²SCAN", "starting_structure": "a calculated one from the Alexandria database"}, "values": {"filled_shells": {"La 5d": {"electrons_per_atom": 2.0, "centre_eV": -2.26, "lower_mark_eV": -4.1, "upper_mark_eV": -0.3}, "La 4f": {"electrons_per_atom": 0.2, "centre_eV": -2.34, "lower_mark_eV": -4.0, "upper_mark_eV": -0.3}, "Ir 5d": {"electrons_per_atom": 8.0, "centre_eV": -2.72, "lower_mark_eV": -3.4, "upper_mark_eV": -2.2}, "F 2p": {"electrons_per_atom": 5.5, "centre_eV": -7.36, "lower_mark_eV": -7.4, "upper_mark_eV": -7.3}}, "states_at_the_fermi_level_per_eV_per_atom": 0.64, "mean_states_per_eV_per_atom_in_ranges_from_the_fermi_level": {"−1.5 to 0 eV": 0.43, "−0.3 to 0 eV": 0.67, "0 to 0.3 eV": 0.78, "0 to 1.5 eV": 1.01}, "shares_at_the_fermi_level_percent": {"La 5d": 65, "La 4f": 7, "Ir 5d": 4, "F 2p": 1, "the rest": 23}, "states_at_the_fermi_level_per_eV_per_atom_of_its_element": {"La 5d": 0.73, "La 4f": 0.082, "Ir 5d": 0.085, "F 2p": 0.046}}, "ground_state": {"method": "r²SCAN", "program": "our DFT code", "energy_above_hull_meV_per_atom": 24, "magnetic_order": "ferromagnetic", "kind_of_order_is_decided_in_this_method": false}, "notes_on_the_results": {"notes": ["Within 1.5 eV of the Fermi level the density of states, per eV and atom and averaged over about 0.1 eV, is highest (1.61) at +1.20 eV. Within 1.5 eV of the Fermi level it is lowest (0.28) at the lower end of that range.", "The remaining notes are on the crystal's structure and ground state.", "The magnetic order is undecided, since a rougher run with opposed spins, which are slight within the atomic spheres, ended near or below parallel spins and wasn't followed up. DFT often gives a metal weak moments that the real one lacks, so this one's may not be real."]}, "run_times": {"this_property": ["Our DFT code, r²SCAN single point with density of states (14 atoms, 6×6×6 k-mesh, 10×10×10 k-mesh for the density of states, spin-polarised): 70 s on 16 vCPUs (AMD EPYC)."]}}